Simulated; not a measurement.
{"formula": "InAsS4", "space_group": "I-4", "property": "point defect", "of": {"defect": "interstitial H"}, "method": {"name": "r²SCAN+rVV10 supercell at one k-point, searched from several starting structures in PBEsol, corrected for its size, and set against HSE06's band edges", "program": "VASP 6.6.1, with our DFT code for the band edges and the permittivity, and pydefect 0.10.1 for the correction"}, "notes": ["Charges from +1 to −1 were calculated, in a supercell of 48 atoms whose images lie 11.4 Å apart. There, at one mean-value k-point, away from Γ, VASP relaxed ten defect structures with PBEsol, and then, with r²SCAN+rVV10, the best at each charge that the defect held. A relaxation stops, often at its first step in the second functional, once it is predicted to gain under 4 meV more in the first or 8 meV in the second, and that gain is counted. One that runs out of steps may have up to 50 meV left. The size correction (after Kumagai and Oba) uses a static permittivity of 8.3 to 10.5 by axis.", "Only its likeliest places were calculated, so a lower one may have been missed. Only the nearest neighbours are listed, so longer bonds may be left out. HSE06 often makes so wide a gap too narrow, by a few tenths of an eV or, in the widest, by over 2 eV, so levels may lie further from one edge or both than is given, and one just inside the true gap may be missed. The edges' error also passes into the formation energies of charged states, and of those with a shallow or localised carrier.", "The remaining notes are on the crystal's structure and ground state.", "The gap in r²SCAN+rVV10 is typically 20 to 30% too narrow, by our tests."], "structure": {"cell": {"a": 5.703, "c": 9.33}, "sites": [["In", "2a", 0, 0, 0], ["As", "2c", 0, 0.5, 0.25], ["S", "8g", 0.2063, 0.2518, 0.3744]], "relaxed_in": "r²SCAN+rVV10", "starting_structure": "a calculated one from the Alexandria database"}, "values": {"host_band_gap_eV": 2.94, "stable_charges": [1, -1], "further_charges_may_be_stable": true, "transition_levels": [{"charges": "+1/-1", "above_valence_band_eV": 1.68, "below_conduction_band_eV": 1.26}], "formation_energy_with_fermi_level_at_valence_band_top_eV": {"+1": -0.51, "0": 1.23, "-1": 2.85}, "formation_energy_with_fermi_level_in_mid_gap_eV": 0.96, "growth_for_these_energies": {"favours_the_defect": "most", "chemical_potentials_from_elements_at_0_K_eV": {"H": -0.71}, "in_equilibrium_with": ["H₂ gas at 1000 K and 1 bar"]}, "capture_of_a_carrier": {"charge_before": -1, "captures": "hole", "zero_phonon_line_eV": 1.62, "relaxation_energy_eV": 0.74, "mean_phonon_energy_meV": null, "huang_rhys_factor": null, "classical_barrier_to_nonradiative_capture_eV": null, "emission_peak_if_radiative_eV": 0.89, "emission_width_at_300_K_eV": 0.47}}, "ground_state": {"method": "r²SCAN+rVV10", "program": "our DFT code", "energy_above_hull_meV_per_atom": 84, "magnetic_order": "none"}, "notes_on_the_results": {"notes": ["Aligned by the mean electrostatic potential, HSE06's valence-band top lies 0.43 eV below r²SCAN+rVV10's, and its conduction-band bottom 0.36 eV above r²SCAN+rVV10's, whose gap is 2.15 eV with the supercell's settings. Unless it is said below, a deep level stays put while those edges move, so its depth changes by that edge's shift.", "The level (+1/−1) takes more than one electron at once, but there the charge 0 lies 0.05 eV higher, so near that a negative U isn't shown.", "At a charge of +1, it has 1 S at 1.34 Å. At a charge of −1, it has 1 S at 1.36 Å, and one S atom has moved 0.8 Å towards it.", "At a charge of −1 the defect can capture a hole from the valence-band top, which frees 1.62 eV. The atoms then rearrange, by 13.7 amu^½ Å in mass-weighted distance, and give 0.74 eV to phonons, so the emission peaks at 0.89 eV. Of that relaxation, 0.07 eV is the correction for the cell's size, mostly for the ions' polarisation beyond it. The motion and its forces are only those within the cell. An atom moves by 1.5 Å or more, so that distance is too long if a like site lies nearer. By the forces that set off that motion, the phonons' mean energy is 22 meV, and so the Huang–Rhys factor is 34. That makes the band 0.30 eV wide at half its height in the cold, and 0.47 eV at 300 K. The two states' parabolas cross 0.27 eV up, which is the classical barrier to capture without light. Any error in HSE06's gap passes into these energies. This capture is at the level (0/−1), 1.62 eV above the valence-band top and 1.31 eV below the conduction-band bottom. That isn't among the levels above, since the state at a charge of 0 misses being stable by 0.05 eV where it comes nearest. In that state, with one unpaired electron and 88% of the atoms' spin on three S and one As, it has 1 S at 1.33 Å, and one S atom has moved 0.7 Å off its site. One pair of parabolas doesn't describe so long a move, so the phonons' energy, the Huang–Rhys factor and the barrier can't be trusted. In our tests in GaN, this method's emission peaks were 0.15 to 0.9 eV too low.", "H is bonded at −1 as it is at +1, so it isn't a hydride there, and the two electrons are on the host.", "H₂ is taken as no richer than at 1000 K and 1 bar, and all else is at 0 K. Steam and hydrogen's other gaseous compounds are counted only as solids at 0 K, so in a crystal that hydrogen reduces easily the true formation energy is higher. With the Fermi level less than 0.51 eV above the valence-band top, or less than 0.09 eV below the conduction-band bottom, its energy is below zero, so it would form until it had pushed the Fermi level back."], "on_the_method": {"known_error": "This sort of defect wasn't checked systematically, but donors' levels deeper than 0.1 eV were 0.4 eV from measured ones on average, and anion vacancies' 0.6 eV; formation energies were 0.5 eV off for Schottky and Frenkel pairs, nearly all in halides, and a like calculation of neutral oxygen vacancies was 0.8 eV off."}}, "run_times": {"this_property": ["Our DFT code, r²SCAN single point, 2 runs (6 atoms): 6 s (4×4×4 k-mesh) and 8 s (245 k-points) on 4 vCPUs.", "Our DFT code, r²SCAN single point with band energies, 2 runs (6 atoms, 4×4×4 k-mesh): 6 s (bands at 18 k-points) and 12 s (bands at 81 k-points) on 4 vCPUs (Intel Xeon 6975P-C).", "Our DFT code, HSE06 single point with band energies (6 atoms, 4×4×4 k-mesh, bands at 2 k-points): 19 s on 16 vCPUs (AMD EPYC).", "Our DFT code, r²SCAN single point with band energies (6 atoms, 5×5×5 k-mesh, bands at 4 k-points): 7 s on 4 vCPUs (AMD EPYC).", "Our DFT code, r²SCAN DFPT Γ-point phonons, permittivity and Born charges with their ground state (6 atoms, 5×5×5 k-mesh, further k-points of its own for the field's response): 26 s on 4 vCPUs (Intel Xeon 6975P-C).", "pydefect, finite-size charge corrections, 11 runs: 2 to 3 s each on 4 vCPUs (AMD EPYC), summing to 23 s.", "Its runs, timed or not, include those on the perfect crystal, and any on an element, but not those behind its hull of competing phases."]}}